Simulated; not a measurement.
{"formula": "Ba2Ag2NiO2Se2", "space_group": "I4/mmm", "property": "surface energy and band edges", "of": {"face": "(1 0 3)", "terminations": ["Ba0.5Ag (out of BaAg), with OSe2 at 0.90 Å beneath it as cut", "0.5 Ba (out of BaAg), with NiO at 0.87 Å beneath it as cut"]}, "method": {"name": "r²SCAN on a slab", "program": "dft"}, "notes": ["The cut shares one plane's atoms unevenly between the two sides, and a face that ends in a whole plane can have very different values.", "The slab's two sides differ, so its energy and stress are their means, and any pair of numbers is in the order of the terminations.", "The slab is bare and stoichiometric. A learned potential (PET-OMat) chose its cut.", "The remaining notes are on the crystal's structure and ground state.", "r²SCAN can choose the wrong magnetic order, or give one to a crystal that really has none."], "caution": "Some of these results are doubtful; see the notes after them.", "structure": {"cell": {"a": 4.218, "c": 20.013}, "sites": [["Ag", "4d", 0, 0.5, 0.25], ["Ba", "4e", 0, 0, 0.4143], ["Ni", "2a", 0, 0, 0], ["O", "4c", 0, 0.5, 0], ["Se", "4e", 0, 0, 0.161]], "relaxed_in": "r²SCAN", "starting_structure": "a calculated one from the Open Quantum Materials Database", "slab": {"atoms": 90, "thickness_A": 17.8, "surface_cell": {"a": 8.44, "b": 12.03, "gamma": 79.9}}}, "values": {"mean_surface_energy_J_per_m2": null, "ionisation_energy_eV": null, "electron_affinity_eV": null}, "ground_state": {"method": "r²SCAN", "program": "dft", "energy_above_hull_meV_per_atom": 62, "magnetic_order": "antiferromagnetic"}, "notes_on_the_results": {"notes": ["Those differ slightly, which adds to the error of any difference between the runs, and can by itself fail a check.", "As cut, the slab seems to have an electric field inside, from a polar cut or from charge that passes between its sides, and it wasn't relaxed. Another termination of this face needn't have one. Such a field tilts a slab's levels, and makes its energy depend on its thickness. So its figures are unreliable, and none is given as a value.", "The cut breaks 8.0 Ba–Se (3.34 Å), 6.0 Ba–O (2.72 Å), 4.0 Ag–Se (2.76 Å) and 2.0 Ni–O (2.11 Å) bonds per nm², besides 4.0 Ag–Ag (2.98 Å) and 2.0 Ni–Se (3.22 Å) contacts, for the two new faces together.", "The remaining notes are on the crystal's structure and ground state.", "Without a U, the gap in r²SCAN of a compound with moments on an open d shell can be several times too narrow."], "on_the_method": {"known_error": "None applies, since it gives no value."}}, "run_times": {"this_property": ["The learned potential PET-OMat, first guess at the structure, which DFT may not use (18 atoms): 12 s on 4 vCPUs (AMD EPYC).", "The learned potential PET-OMat, screening and relaxations of candidate slabs, 4 runs: from 57 s (at most 96 atoms, 1 face) to 3.7 min (at most 96 atoms, 11 faces) on 16 vCPUs, summing to 9.7 min.", "r²SCAN relaxation in a fixed cell, 10 runs (spin-polarised, cell with vacuum): from 80 s (36 atoms, 16 k-points, 5 steps) to 8.8 min (90 atoms, 6 k-points, 6 steps) on 16 vCPUs (AMD EPYC), summing to 47 min.", "r²SCAN single point, 20 runs (spin-polarised): from 23 s (36 atoms, 9 k-points, cell with vacuum) to 17 min (90 atoms, 12 k-points, cell with vacuum) on 16 vCPUs, summing to 81 min.", "r²SCAN single point, 2 runs (90 atoms, 35 k-points, spin-polarised, cell with vacuum): 20 to 21 min each on 32 vCPUs (AMD EPYC).", "r²SCAN single point with band energies, 5 runs (spin-polarised): from 23 s (18 atoms, 75 k-points, bands at 1 k-point) to 12 min (108 atoms, 8 k-points, bands at 17 k-points, cell with vacuum) on 16 vCPUs, summing to 30 min.", "r²SCAN single point with band energies (18 atoms, 36 k-points, bands at 1 k-point, spin-polarised): 22 s on 4 vCPUs (AMD EPYC).", "HSE06 single point with band energies (18 atoms, 36 k-points, bands at 2 k-points, spin-polarised): 96 s on 16 vCPUs (AMD EPYC).", "HSE06 single point, 2 runs (4 k-points, spin-polarised, cell with vacuum): 9.4 min (54 atoms) and 23 min (72 atoms) on 16 vCPUs (AMD EPYC).", "HSE06 single point, with its SCF unconverged, 2 runs (36 atoms, 9 k-points, spin-polarised, cell with vacuum): 7.6 to 11 min each on 16 vCPUs (AMD EPYC).", "HSE06 single point, with its SCF unconverged (54 atoms, 4 k-points, spin-polarised, cell with vacuum): 22 min on 32 vCPUs (AMD EPYC).", "HSE06 single point, 2 runs (36 atoms, 9 k-points, spin-polarised, cell with vacuum): 2.1 to 2.3 h each on 16 vCPUs (AMD EPYC).", "HSE06 single point (54 atoms, 4 k-points, spin-polarised, cell with vacuum): 4.3 h on 32 vCPUs (AMD EPYC).", "r²SCAN single point, 2 runs (spin-polarised, cell with vacuum): 74 s (54 atoms, 4 k-points) and 8.4 min (90 atoms, 12 k-points) on 16 vCPUs (AMD EPYC).", "r²SCAN single point with band energies (90 atoms, 12 k-points, bands at 17 k-points, spin-polarised, cell with vacuum): 14 min on 16 vCPUs (AMD EPYC).", "Together these used 307 vCPU-hours.", "These runs were for 6 cuts of its faces together."]}}